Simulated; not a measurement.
{"formula": "Ba8In8O19", "space_group": "Cm", "property": "Seebeck coefficient against doping and temperature", "of": {"carriers": "holes"}, "method": {"name": "Boltzmann equation at a constant relaxation time, on HSE06's bands with spin–orbit coupling, as our own script fitted them to its levels and r²SCAN's", "program": "The DFT code and BoltzTraP2 26.3.1", "known_error": "In our only tests with gaps over 1 eV in r²SCAN, on three oxides and TiCoSb, whose gaps reach 2.2 eV, it fell short of all 14 measured coefficients, typically by a third."}, "notes": ["BoltzTraP2 interpolated the bands from 88 k-points that symmetry leaves distinct, and misses further points near the edges by about 4 meV.", "Each mass is that of one parabolic band with as many holes and the same conductivity or Seebeck coefficient.", "The values without an axis are for grains of all orientations side by side. In so low a symmetry the axes are the conductivity's principal ones, which are found anew at each doping and temperature.", "While one sign of carrier conducts, the coefficient depends on how the relaxation time changes with energy, and not on its length. The second set of values has scattering in proportion to the density of states, which in doped crystals missed measurements by more, nearly always falling short, and sometimes had the wrong sign.", "The highest power factor is sought among the dopings of 10¹⁷ to 10²¹ per cm³ that give the coefficient the carriers' own sign, and leave the Fermi level within 0.5 eV of the gap.", "Doping only moves the Fermi level in the static crystal's bands, which is crude at 10²¹ per cm³. Phonon drag and polarons are left out, and whether the crystal can be so doped or so heated isn't calculated.", "The remaining notes are on the crystal's structure and ground state.", "The gap of an oxide of Zn, Cd, In or tetravalent Sn in r²SCAN is often half the real one."], "caution": "Some of these results are doubtful; see the notes after them.", "structure": {"cell": {"a": 8.632, "b": 16.593, "c": 8.498, "beta": 91.66}, "sites": [["Ba", "4b", 0, 0.1372, 0], ["Ba", "4b", -0.0008, 0.36, 0.5024], ["Ba", "4b", 0.0183, 0.3614, 0.9884], ["Ba", "4b", 0.0235, 0.1454, 0.4871], ["In", "2a", 0.2398, 0, 0.7801], ["In", "2a", 0.3007, 0, 0.2261], ["In", "2a", 0.7503, 0, 0.3308], ["In", "2a", 0.8013, 0, 0.6852], ["In", "4b", 0.2585, 0.2526, 0.2419], ["In", "4b", 0.2576, 0.2527, 0.7441], ["O", "2a", 0.0053, 0, 0.8278], ["O", "2a", 0.365, 0, 0.9926], ["O", "2a", 0.5077, 0, 0.3554], ["O", "4b", 0.0074, 0.2412, 0.7469], ["O", "4b", 0.008, 0.2595, 0.2471], ["O", "4b", 0.2162, 0.1133, 0.2605], ["O", "4b", 0.2198, 0.3883, 0.7602], ["O", "4b", 0.2604, 0.2583, 0.4926], ["O", "4b", 0.2619, 0.243, 0.9933], ["O", "4b", 0.275, 0.1144, 0.702], ["O", "4b", 0.2832, 0.39, 0.2181]], "relaxed_in": "r²SCAN", "starting_structure": "a calculated one from the Materials Project"}, "values": {"net_doping_per_cm3": [1e+18, 1e+19, 1e+20, 1e+21], "seebeck_coefficient_microvolt_per_K": {"300 K": [678, 480, 285, 98], "600 K": [730, 531, 333, 131], "900 K": [763, 564, 366, 169]}, "seebeck_coefficient_with_scattering_by_density_of_states_microvolt_per_K": {"300 K": [611, 415, 242, 198], "600 K": [798, 600, 406, 223], "900 K": [832, 634, 436, 233]}, "seebeck_coefficient_by_axis_microvolt_per_K": {"best conducting": {"300 K": [679, 481, 286, 101], "600 K": [732, 534, 335, 134], "900 K": [763, 565, 366, 168]}, "second": {"300 K": [680, 481, 284, 86], "600 K": [708, 510, 310, 94], "900 K": [713, 514, 314, 95]}, "third": {"300 K": [669, 472, 280, 122], "600 K": [771, 573, 376, 191], "900 K": [834, 636, 439, 249]}}, "conductivity_over_relaxation_time_1e18_per_ohm_m_s": {"300 K": [0.004, 0.04, 0.38, 2.6], "600 K": [0.0024, 0.024, 0.24, 2.0], "900 K": [0.0021, 0.021, 0.2, 1.8]}, "conductivity_over_relaxation_time_by_axis_1e18_per_ohm_m_s": {"best conducting": {"300 K": [0.0052, 0.052, 0.49, 3.4], "600 K": [0.0032, 0.032, 0.31, 2.6], "900 K": [0.0028, 0.028, 0.27, 2.5]}, "second": {"300 K": [0.005, 0.05, 0.47, 3.3], "600 K": [0.0028, 0.028, 0.27, 2.1], "900 K": [0.002, 0.02, 0.2, 1.6]}, "third": {"300 K": [0.0018, 0.018, 0.17, 1.1], "600 K": [0.0013, 0.013, 0.12, 1.2], "900 K": [0.0014, 0.014, 0.14, 1.5]}}, "fermi_level_below_the_valence_band_top_eV": {"300 K": [-0.14, -0.08, -0.02, 0.05], "600 K": [-0.35, -0.23, -0.11, 0.03], "900 K": [-0.56, -0.38, -0.2, 0.01]}, "conductivity_mass_in_electron_masses": {"300 K": [7.0, 7.1, 7.5, 11], "600 K": [12, 12, 12, 14], "900 K": [14, 14, 14, 15]}, "seebeck_mass_in_electron_masses": {"300 K": [4.2, 4.2, 4.2, 3.5], "600 K": [3.1, 3.1, 3.1, 2.5], "900 K": [2.7, 2.7, 2.7, 2.4]}, "highest_power_factor_over_relaxation_time_1e10_W_per_m_K2_s": {"300 K": 3.9, "600 K": 4.0, "900 K": 5.3}, "doping_at_that_power_factor_per_cm3": {"300 K": 3e+20, "600 K": 5e+20, "900 K": 8e+20}, "seebeck_coefficient_at_that_power_factor_microvolt_per_K": {"300 K": 191, "600 K": 196, "900 K": 185}, "gap_of_these_bands_eV": 2.49}, "ground_state": {"method": "r²SCAN", "program": "dft", "energy_above_hull_meV_per_atom": 15, "magnetic_order": "none"}, "notes_on_the_results": {"notes": ["The holes are so heavy that they may hop rather than move in bands, which the calculation assumes.", "The bands are r²SCAN's, corrected by a fit to HSE06's own levels at 58 k-points. Near the edges the fit misses a point that is left out of it by about 18 meV, on average.", "The bands have a gap of 2.49 eV, against a gap of 1.86 eV in r²SCAN with spin–orbit coupling.", "Within 0.3 eV of their top, the valence bands have maxima at the zone-boundary point k = (0, 1, 0) (one valley), at the zone-boundary point k = (0, 0, 0.5) (one valley, in one spin–orbit branch, 0.04 eV lower) and at a point near k = (0, 0.29, 0) (2 valleys, 0.15 eV lower). Here k is in the reciprocal axes of the conventional cell. Near the valence band's top the fit misses one of HSE06's own levels by 30 meV, so a valley there may be only the fit's, and the holes' masses and coefficients may be well off. Valleys with a barrier of under 15 meV between them count as one. Where the coupling parts the spins, a valley that is named for a point may lie beside it."]}, "run_times": {"this_property": ["r²SCAN+SOC single point with band energies, 8 runs (35 atoms, 16 k-points): from 52 s (bands at 4 k-points) to 4.5 min (bands at 38 k-points) on 16 vCPUs (Intel Xeon), summing to 16 min.", "Gaussian-process model of a hybrid's correction to the bands, 5 runs: 1 to 2 s each on 4 vCPUs, summing to 7 s.", "HSE06+SOC single point with band energies, 9 runs (35 atoms, 6 k-points, bands at 6 k-points, light settings): 6.3 to 9.0 min each on 32 vCPUs (Intel Xeon), summing to 69 min.", "BoltzTraP2, band interpolation and Boltzmann transport (35 atoms, 20 bands, 88 irreducible k-points): 4 s on 4 vCPUs (AMD EPYC).", "BoltzTraP2, band interpolation and search for valleys (35 atoms, 20 bands, 88 irreducible k-points): 2 s on 4 vCPUs (AMD EPYC).", "Together these used 41 vCPU-hours."]}}